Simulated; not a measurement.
{"formula": "Ba2ZnN", "space_group": "Pnma", "property": "optical response and colour of a metal", "method": {"name": "r²SCAN+rVV10", "program": "dft", "known_error": "In our tests on 21 metals, its reflectance near 633 nm missed the measured one by 4 percentage points in the median, but by 19 to 28 in copper, TiN and AuAl₂, and in an earlier test by 38 in VN."}, "notes": ["The spectrum is that of independent particles, without local fields or spin–orbit coupling. The free electrons' damping isn't calculated, but taken as 0.1 eV. The transitions between bands are smeared by 0.1 eV, and their lifetimes, which would smooth peaks and dips, are left out.", "A reflectance is a flat surface's at normal incidence, and the colour is that of its mirror reflection in daylight. They and ε are means over polarisations. The film is free-standing and has that mean ε, and the sunlight is AM1.5G. The sphere is far smaller than the wavelength, and a value for a range is a mean over photon energy.", "The lowest plasmon is taken as the first energy at which ε₁ rises through zero with an ε₂ under 2, or under 5 if that zero is sharp. The strongest peak of energy loss can lie far higher."], "structure": {"cell": {"a": 7.773, "b": 5.537, "c": 10.737}, "sites": [["Ba", "4c", 0.0402, 0.25, 0.2018], ["Ba", "4c", 0.1353, 0.25, 0.5816], ["Zn", "4c", 0.2112, 0.25, 0.9151], ["N", "4c", 0.3344, 0.25, 0.0701]], "relaxed_in": "r²SCAN+rVV10", "starting_structure": "a calculated one from the Alexandria database"}, "values": {"unscreened_plasma_energy_of_free_electrons_eV": 1.94, "least_unscreened_plasma_energy_over_polarisations_eV": 1.73, "polarisation_of_plasmon_and_onset": "along b", "lowest_plasmon_eV": 1.49, "interband_onset_eV": null, "width_of_clear_window_above_plasmon_eV": 0.0, "reflectance_percent": {"450 nm": 29, "550 nm": 28, "633 nm": 30, "650 nm": 29}, "permittivity_at_633_nm": {"ε1": 3.6, "ε2": 6.6}, "interband_ε2": {"0.5 eV": 21, "0.75 eV": 15, "1 eV": 10, "1.25 eV": 6.5, "1.5 eV": 4.8, "2 eV": 6.5, "3 eV": 4.9, "5 eV": 5.8}, "colour_CIELAB": {"L*": 61, "a*": 1, "b*": 1, "C*": 2}, "sunlight_absorbed_by_an_opaque_piece_percent": 66, "daylight_through_a_10_nm_film_percent": 54, "width_of_hyperbolic_range_eV": 0.0, "absorption_of_a_small_sphere_in_water_um2_per_um3": {"400 to 700 nm": 21, "700 to 1350 nm": 13}, "mean_interband_ε2_from_800_to_2500_nm": 11}, "ground_state": {"method": "r²SCAN+rVV10", "program": "dft", "energy_above_hull_meV_per_atom": 85, "magnetic_order": "none"}, "notes_on_the_results": {"notes": ["The free electrons' plasma energy is 1.94 eV (1.9 along a, 2.1 along b and 1.7 along c). The plasmon is given for light polarised along b, where the crystal conducts best. With the transitions between bands, the lowest plasmon lies at 1.49 eV, where that polarisation's ε₁ rises through zero and ε₂, with the free electrons' part, is 2.8. With such a loss a zero counts only if its width is under a fifth of its energy, and this one's width is 0.21 eV, which depends on the assumed damping. By axis, the lowest plasmons are: none under 8 eV (a zero at 0.62 eV is too damped) along a, 1.49 eV along b and 8.00 eV (a zero at 0.66 eV is too damped) along c.", "Up to 8 eV, the mean ε₂ of the transitions between bands has local peaks of 6.5 at 2.0 eV, 5.7 at 4.9 eV and 2.8 at 7.2 eV. For light polarised along b, the ε₂ of the transitions between bands is already over 1 at 0.3 eV, the lowest energy that is looked at, so no onset is given. It is over 1 at the plasmon, so no clear window, in which it would stay under 1, opens there.", "At 633 nm, depending on the polarisation, it reflects 27% along a, 32% along b and 30% along c, a contrast of 5 points.", "Between 0.5 and 5 eV, a small sphere of it in water absorbs with its most prominent peak at 1.40 eV, where its cross-section for each volume is 21 μm² per μm³ and ε is −2.3 + 3.4i for the polarisation that absorbs most. By 5 eV that cross-section has risen further, to 62. The sphere's plasmon needs ε₁ near −3.5 and a small ε₂.", "From 5.41 eV to 7.81 eV, ε₁ is negative for one polarisation and positive for another, and that is the widest of several such stretches. But to count as hyperbolic it has to be larger in size than ε₂ in both, and no such range is 0.05 eV wide. Within that stretch it comes nearest at 6.28 eV, where ε is −0.09 + 3.2i along a, 1.1 + 2.5i along b and −1.3 + 3.2i along c."]}, "run_times": {"this_property": ["r²SCAN+rVV10 single point with independent-particle optics (16 atoms, 120 k-points, 30-point k-mesh for the optics, 241 bands, k·p interpolation between the k-points): 46 s on 16 vCPUs (AMD EPYC)."]}}